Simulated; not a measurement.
{"formula": "Cu2Cr3TaS8", "space_group": "R-3m", "property": "surface energy and work function", "of": {"face": "(1 0 -1 1)", "termination": "half a plane of Cr, with Cu at 0.73 Å beneath it as cut"}, "method": {"name": "r²SCAN on a slab", "program": "dft", "known_error": "In our r²SCAN tests on four faces of Fe and Ni, work functions were 0.25 to 1.0 eV too low, and Fe's mean surface energy matched measurement; other magnets' are untested."}, "notes": ["The slab was started in the crystal's magnetic order, and no other was tried at the face.", "The surface stress is rough: in our test on one face of a metal, it went from 0.8 to 1.9 N/m with the mesh and the thickness.", "The moments are sizes, for each element's outermost atoms, however deep those lie. Each is within a sphere whose radius is about 0.4 of its atom's shortest bond, so a change in that bond at the face changes the value by that alone.", "The cut leaves half of one plane on each side, and a face that ends in a whole plane can have very different values.", "The cut breaks 7.0 Cr–S (2.40 to 2.43 Å) and 4.7 Cu–S (2.27 Å) bonds per nm², for the two new faces together.", "The slab is bare and stoichiometric. A learned potential (PET-OMat) chose its cut and starting positions, from which r²SCAN relaxed it, with its middle held. A reconstruction may have been missed, and no other thickness was tried.", "The values leave out spin–orbit coupling.", "The remaining notes are on the crystal's structure and ground state.", "r²SCAN can choose the wrong magnetic order, or give one to a crystal that really has none."], "caution": "The crystal's structure or ground state is in some doubt; see the notes after the results.", "values": {"surface_energy_J_per_m2": 0.82, "work_function_eV": 4.67, "tensile_surface_stress_averaged_over_directions_N_per_m": -0.7, "outer_atoms_move_out_from_slab_middle_A": {"Cr": -0.37}, "moment_within_spheres_of_topmost_atoms_μB": {"Cr": 2.95}, "their_moment_within_spheres_in_the_crystal_μB": {"Cr": 2.74}}, "structure": {"cell": {"a": 7.084, "c": 16.985}, "sites": [["Cu", "6c", 0, 0, 0.3729], ["Cr", "9d", 0.5, 0, 0.5], ["Ta", "3a", 0, 0, 0], ["S", "6c", 0, 0, 0.2408], ["S", "18h", 0.1599, 0.8401, 0.0862]], "relaxed_in": "r²SCAN", "starting_structure": "a calculated one from the Materials Project", "slab": {"atoms": 56, "thickness_A": 11.5, "surface_cell": {"a": 7.08, "b": 12.04, "gamma": 90.0}}}, "ground_state": {"method": "r²SCAN", "program": "dft", "energy_above_hull_meV_per_atom": 0, "magnetic_order": "antiferromagnetic"}, "notes_on_the_results": {"notes": ["Another cut of this face gives 0.9 J/m², as the mean of its two sides.", "The remaining notes are on the crystal's structure and ground state.", "Calculated moments can open a gap as narrow as this crystal's in one that is really a metal, as r²SCAN's do in TaSe₂, though a real gap may also be wider."]}, "run_times": {"this_property": ["The learned potential PET-OMat, first guess at the structure, which DFT may not use (28 atoms): 7 s on 4 vCPUs (AMD EPYC).", "The learned potential PET-OMat, screening and relaxations of candidate slabs, 4 runs: from 83 s (at most 96 atoms, 1 face) to 5.2 min (at most 96 atoms, 7 faces) on 16 vCPUs, summing to 11 min.", "r²SCAN relaxation in a fixed cell, 5 runs (18 k-points, spin-polarised, cell with vacuum): from 1.8 min (56 atoms, 6 steps) to 13 min (84 atoms, 7 steps) on 16 vCPUs, summing to 31 min.", "r²SCAN single point, 8 runs (spin-polarised): from 2.9 min (28 atoms, 448 k-points) to 7.5 min (56 atoms, 40 k-points, cell with vacuum) on 16 vCPUs, summing to 37 min.", "r²SCAN single point with band energies (84 atoms, 32 k-points, bands at 14 k-points, spin-polarised, cell with vacuum): 3.0 min on 16 vCPUs (AMD EPYC).", "Together these used 22 vCPU-hours.", "These runs were for 5 cuts of its faces together."]}}